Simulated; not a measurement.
{"series": "The asymmetric 50.1° boundary (2 -3 0)/(-2 8 -7) (Σ39) in cubic conductors", "what_changes": "the conductor", "about": "These values are gathered from the members' own records, and the series may have further members that aren't given here. A pair of members is compared in the methods that have both. The methods disagree on it if two put it in opposite orders, each by more than any stated margin, and it's otherwise too close to tell if one is within that margin. Signs are counted likewise. A percentage is null where the mean size is within the margin. Agreement between methods doesn't show that they're right.", "quantities": [{"quantity": "the specific resistance at 300 K, in fΩ m²", "methods_and_checks": [{"for": ["Cu (fcc)", "Al (fcc)", "Ir (fcc)", "Mo (bcc)", "Rh (fcc)", "W (bcc)"], "about": "Plane-wave DFT, of one flat boundary in a small repeat, which r²SCAN relaxed from learned potentials' proposals. A resistance is from the Landauer transmission, and leaves out the perfect crystals' ballistic one. This method missed its lab check. As a share of what measured polycrystals show for each boundary crossed, which is itself uncertain by up to twofold, the median resistance of three to five clean general boundaries was about 110% in Al, 30% in Cu and 30% in Ni. Against less certain measurements it was about 110% in Ag, 50% in Au and 90% in Mo. In Zn the search gave too few boundaries to compare. Earlier studies by this method missed too, as real boundaries in bulk metals resisted more than the calculated ones. These energies haven't been compared with measurements."}, {"for": ["Al3Sc (L12)", "CoSi2 (fluorite)", "IrAl (CsCl type)", "Ni3Si (L12)", "NiAl (CsCl type)", "NiSi2 (fluorite)", "RhAl (CsCl type)", "RuAl (CsCl type)"], "about": "Plane-wave DFT, of one flat boundary in a small repeat, which r²SCAN relaxed from learned potentials' proposals. A resistance is from the Landauer transmission, and leaves out the perfect crystals' ballistic one. We found no usable measurement of the resistance of a boundary or fault in such a compound. On elemental metals' clean boundaries this method missed its lab check, as in earlier studies, since real polycrystals resisted up to several times as much. These energies haven't been compared with measurements."}, {"for": ["CoAl (CsCl type)"], "about": "A resistance is from the Landauer transmission, and leaves out the perfect crystals' ballistic one. We found no usable measurement of the resistance of a boundary or fault in such a compound. On elemental metals' clean boundaries this method missed its lab check, as in earlier studies, since real polycrystals resisted up to several times as much. These energies haven't been compared with measurements."}], "members": [{"member": "Cu (fcc)", "note": "Fewer than two of the independent searches ended on a form that r²SCAN puts within 0.03 J/m² of this one, so a lower one may well exist. A candidate that r²SCAN put 0.31 J/m² (33%) lower was set aside, since even a grain's middle had left the crystal's sites. That gain may come only from the cell's two boundaries meeting, but between thicker grains this one may spread further.", "r²SCAN": 0.241, "PBEsol": 0.239, "LAK": 0.248}, {"member": "Al (fcc)", "r²SCAN": 0.424, "PBEsol": 0.371, "LAK": 0.437}, {"member": "Al3Sc (L12)", "r²SCAN": 1.8, "PBEsol": 1.77, "LAK": 1.83}, {"member": "CoAl (CsCl type)"}, {"member": "CoSi2 (fluorite)", "note": "Fewer than two of the independent searches ended on a form that r²SCAN puts within 0.03 J/m² of this one, so a lower one may well exist.", "r²SCAN": 2.05, "PBEsol": 1.95, "LAK": 2.14}, {"member": "Ir (fcc)", "r²SCAN": 0.597, "PBEsol": 0.585, "LAK": 0.625, "PBEsol+SOC": 0.626}, {"member": "IrAl (CsCl type)", "note": "In r²SCAN, PBEsol, LAK and PBEsol+SOC: a crystal's potential in the slab strays from its bulk's by over 0.15 eV somewhere, so the slab may be too short. In LAK: the sum over k-points may be over 5% off.", "r²SCAN": 8.74, "PBEsol": 8.11, "LAK": 10.6, "PBEsol+SOC": 9.25}, {"member": "Mo (bcc)", "r²SCAN": 0.97, "PBEsol": 0.922, "LAK": 1.03}, {"member": "Ni3Si (L12)", "r²SCAN": 8.03, "PBEsol": 9.07, "LAK": 6.81}, {"member": "NiAl (CsCl type)", "note": "In r²SCAN another form, within 0.01 J/m² of this one, resists 9% more. In PBEsol: a crystal's potential in the slab strays from its bulk's by over 0.15 eV somewhere, so the slab may be too short.", "r²SCAN": 0.743, "PBEsol": 0.713, "LAK": 0.789}, {"member": "NiSi2 (fluorite)", "note": "Fewer than two of the independent searches ended on a form that r²SCAN puts within 0.03 J/m² of this one, so a lower one may well exist. The disturbed atoms spread over 11 Å, which leaves on average only 5 Å of undisturbed crystal between one boundary and the next, so thicker grains may give other values. In r²SCAN, PBEsol and LAK: a crystal's potential in the slab strays from its bulk's by over 0.15 eV somewhere, so the slab may be too short.", "r²SCAN": 3.86, "PBEsol": 3.19, "LAK": 4.25}, {"member": "Rh (fcc)", "note": "In r²SCAN another form, within 0.02 J/m² of this one, resists 7% less.", "r²SCAN": 0.437, "PBEsol": 0.444, "LAK": 0.426}, {"member": "RhAl (CsCl type)", "r²SCAN": 4.3, "PBEsol": 4.16, "LAK": 4.56}, {"member": "RuAl (CsCl type)", "r²SCAN": 1.41, "PBEsol": 1.33, "LAK": 1.52}, {"member": "W (bcc)", "r²SCAN": 1.67, "PBEsol": 1.52, "LAK": 1.97, "PBEsol+SOC": 1.78}]}, {"quantity": "the energy, in J/m²", "methods_and_checks": [{"for": ["Cu (fcc)", "Al (fcc)", "Ir (fcc)", "Mo (bcc)", "Rh (fcc)", "W (bcc)"], "about": "Plane-wave DFT, of one flat boundary in a small repeat, which r²SCAN relaxed from learned potentials' proposals. A resistance is from the Landauer transmission, and leaves out the perfect crystals' ballistic one. This method missed its lab check. As a share of what measured polycrystals show for each boundary crossed, which is itself uncertain by up to twofold, the median resistance of three to five clean general boundaries was about 110% in Al, 30% in Cu and 30% in Ni. Against less certain measurements it was about 110% in Ag, 50% in Au and 90% in Mo. In Zn the search gave too few boundaries to compare. Earlier studies by this method missed too, as real boundaries in bulk metals resisted more than the calculated ones. These energies haven't been compared with measurements."}, {"for": ["Al3Sc (L12)", "CoSi2 (fluorite)", "IrAl (CsCl type)", "Ni3Si (L12)", "NiAl (CsCl type)", "NiSi2 (fluorite)", "RhAl (CsCl type)", "RuAl (CsCl type)"], "about": "Plane-wave DFT, of one flat boundary in a small repeat, which r²SCAN relaxed from learned potentials' proposals. A resistance is from the Landauer transmission, and leaves out the perfect crystals' ballistic one. We found no usable measurement of the resistance of a boundary or fault in such a compound. On elemental metals' clean boundaries this method missed its lab check, as in earlier studies, since real polycrystals resisted up to several times as much. These energies haven't been compared with measurements."}, {"for": ["CoAl (CsCl type)"], "about": "A resistance is from the Landauer transmission, and leaves out the perfect crystals' ballistic one. We found no usable measurement of the resistance of a boundary or fault in such a compound. On elemental metals' clean boundaries this method missed its lab check, as in earlier studies, since real polycrystals resisted up to several times as much. These energies haven't been compared with measurements."}], "members": [{"member": "Cu (fcc)", "note": "Fewer than two of the independent searches ended on a form that r²SCAN puts within 0.03 J/m² of this one, so a lower one may well exist. A candidate that r²SCAN put 0.31 J/m² (33%) lower was set aside, since even a grain's middle had left the crystal's sites. That gain may come only from the cell's two boundaries meeting, but between thicker grains this one may spread further.", "r²SCAN": 0.94, "PBEsol": 0.98, "RPBE": 0.76}, {"member": "Al (fcc)", "r²SCAN": 0.65, "PBEsol": 0.55, "RPBE": 0.48}, {"member": "Al3Sc (L12)", "r²SCAN": 1.18, "PBEsol": 1.16, "RPBE": 0.99}, {"member": "CoAl (CsCl type)"}, {"member": "CoSi2 (fluorite)", "note": "Fewer than two of the independent searches ended on a form that r²SCAN puts within 0.03 J/m² of this one, so a lower one may well exist.", "r²SCAN": 1.4, "PBEsol": 1.28, "RPBE": 1.12}, {"member": "Ir (fcc)", "r²SCAN": 1.88, "PBEsol": 2.04, "RPBE": 1.72}, {"member": "IrAl (CsCl type)", "note": "In r²SCAN, PBEsol, LAK and PBEsol+SOC: a crystal's potential in the slab strays from its bulk's by over 0.15 eV somewhere, so the slab may be too short. In LAK: the sum over k-points may be over 5% off.", "r²SCAN": 1.63, "PBEsol": 1.59, "RPBE": 1.38}, {"member": "Mo (bcc)", "r²SCAN": 2.18, "PBEsol": 2.12, "RPBE": 1.95}, {"member": "Ni3Si (L12)", "r²SCAN": 1.5, "PBEsol": 1.52, "RPBE": 1.21}, {"member": "NiAl (CsCl type)", "note": "In r²SCAN another form, within 0.01 J/m² of this one, resists 9% more. In PBEsol: a crystal's potential in the slab strays from its bulk's by over 0.15 eV somewhere, so the slab may be too short.", "r²SCAN": 1.35, "PBEsol": 1.25, "RPBE": 1.1}, {"member": "NiSi2 (fluorite)", "note": "Fewer than two of the independent searches ended on a form that r²SCAN puts within 0.03 J/m² of this one, so a lower one may well exist. The disturbed atoms spread over 11 Å, which leaves on average only 5 Å of undisturbed crystal between one boundary and the next, so thicker grains may give other values. In r²SCAN, PBEsol and LAK: a crystal's potential in the slab strays from its bulk's by over 0.15 eV somewhere, so the slab may be too short.", "r²SCAN": 1.06, "PBEsol": 1.07, "RPBE": 0.91}, {"member": "Rh (fcc)", "note": "In r²SCAN another form, within 0.02 J/m² of this one, resists 7% less.", "r²SCAN": 1.57, "PBEsol": 1.74, "RPBE": 1.42}, {"member": "RhAl (CsCl type)", "r²SCAN": 1.74, "PBEsol": 1.7, "RPBE": 1.47}, {"member": "RuAl (CsCl type)", "r²SCAN": 1.76, "PBEsol": 1.75, "RPBE": 1.56}, {"member": "W (bcc)", "r²SCAN": 2.84, "PBEsol": 2.71, "RPBE": 2.52}]}]}